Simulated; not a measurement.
{"formula": "Ba4B8TeO19", "space_group": "Cc", "property": "electric field gradients and quadrupole couplings", "method": {"name": "r²SCAN", "program": "dft", "known_error": "In our tests on 74 crystals, 83 quadrupole couplings of various elements lay typically 10% from the measured ones, and within 25% four times in five, though small ones can be far off."}, "notes": ["The gradients are for atoms at rest. Vzz is the tensor's principal value of largest size. A coupling is the size of eQVzz/h, for the isotope's tabulated quadrupole moment Q (Stone, IAEA, INDC(NDS)-0833, 2021). A site's number counts its element's sites in the structure's order.", "Spin–orbit coupling is left out, which can move the gradients at and beside Te. In our tests it moved some heavy elements' by next to nothing, and Bi's in Bi₂Se₃ by over half.", "The remaining notes are on the crystal's structure and ground state.", "The gap in r²SCAN is typically 20 to 30% too narrow, by our tests."], "caution": "Some of these results are doubtful; see the notes after them.", "structure": {"cell": {"a": 11.514, "b": 6.673, "c": 19.795, "beta": 105.73}, "sites": [["Ba", "4a", 0, 0.1006, 0], ["Ba", "4a", 0.1275, 0.3524, 0.2107], ["Ba", "4a", 0.2408, 0.2329, 0.8971], ["Ba", "4a", 0.2794, 0.1438, 0.6868], ["B", "4a", 0.0069, 0.4552, 0.3603], ["B", "4a", 0.0638, 0.3862, 0.536], ["B", "4a", 0.1826, 0.2103, 0.3809], ["B", "4a", 0.248, 0.396, 0.0685], ["B", "4a", 0.2585, 0.2601, 0.5142], ["B", "4a", 0.3661, 0.2494, 0.3272], ["B", "4a", 0.3681, 0.0703, 0.0684], ["B", "4a", 0.4656, 0.4048, 0.8293], ["Te", "4a", 0.4668, 0.351, 0.1983], ["O", "4a", 0.0496, 0.0052, 0.6439], ["O", "4a", 0.0835, 0.064, 0.3758], ["O", "4a", 0.1108, 0.2639, 0.753], ["O", "4a", 0.115, 0.4339, 0.0623], ["O", "4a", 0.1265, 0.415, 0.3686], ["O", "4a", 0.1351, 0.2332, 0.5246], ["O", "4a", 0.2487, 0.1664, 0.3279], ["O", "4a", 0.2552, 0.1831, 0.0526], ["O", "4a", 0.2681, 0.1897, 0.4478], ["O", "4a", 0.2865, 0.4777, 0.5198], ["O", "4a", 0.3071, 0.4475, 0.1434], ["O", "4a", 0.3486, 0.1459, 0.5678], ["O", "4a", 0.369, 0.213, 0.2524], ["O", "4a", 0.3753, 0.4631, 0.3444], ["O", "4a", 0.4226, 0.1932, 0.837], ["O", "4a", 0.4419, 0.1454, 0.0216], ["O", "4a", 0.4413, 0.105, 0.1432], ["O", "4a", 0.4662, 0.408, 0.7536], ["O", "4a", 0.4739, 0.1445, 0.3745]], "relaxed_in": "r²SCAN", "starting_structure": "a calculated one from the Open Quantum Materials Database"}, "values": {"sites": {"Ba1": {"Vzz_1e21_V_per_m2": -7.23, "asymmetry": 0.37, "isotope": "137Ba", "quadrupole_coupling_size_MHz": 41.3, "highest_NQR_line_MHz": 21.1}, "Ba2": {"Vzz_1e21_V_per_m2": -9.58, "asymmetry": 0.58, "isotope": "137Ba", "quadrupole_coupling_size_MHz": 54.6, "highest_NQR_line_MHz": 28.8}, "Ba3": {"Vzz_1e21_V_per_m2": -6.54, "asymmetry": 0.53, "isotope": "137Ba", "quadrupole_coupling_size_MHz": 37.3, "highest_NQR_line_MHz": 19.5}, "Ba4": {"Vzz_1e21_V_per_m2": -10.1, "asymmetry": 0.35, "isotope": "137Ba", "quadrupole_coupling_size_MHz": 57.9, "highest_NQR_line_MHz": 29.5}, "B1": {"Vzz_1e21_V_per_m2": 2.63, "asymmetry": 0.16, "Vzz_axis": "at 88° to its shortest bond (to O)", "isotope": "11B", "quadrupole_coupling_size_MHz": 2.58, "highest_NQR_line_MHz": 1.3}, "B2": {"Vzz_1e21_V_per_m2": 2.61, "asymmetry": 0.16, "Vzz_axis": "at 88° to its shortest bond (to O)", "isotope": "11B", "quadrupole_coupling_size_MHz": 2.56, "highest_NQR_line_MHz": 1.29}, "B3": {"Vzz_1e21_V_per_m2": 0.59, "asymmetry": 0.73, "Vzz_axis": "at 80° to its shortest bond (to O)", "isotope": "11B", "quadrupole_coupling_size_MHz": 0.577, "highest_NQR_line_MHz": 0.313}, "B4": {"Vzz_1e21_V_per_m2": -0.64, "asymmetry": 0.84, "Vzz_axis": "at 26° to its shortest bond (to O)", "isotope": "11B", "quadrupole_coupling_size_MHz": 0.629, "highest_NQR_line_MHz": 0.35}, "B5": {"Vzz_1e21_V_per_m2": 0.57, "asymmetry": 0.68, "Vzz_axis": "at 81° to its shortest bond (to O)", "isotope": "11B", "quadrupole_coupling_size_MHz": 0.562, "highest_NQR_line_MHz": 0.302}, "B6": {"Vzz_1e21_V_per_m2": -0.47, "asymmetry": 0.97, "isotope": "11B", "quadrupole_coupling_size_MHz": 0.463, "highest_NQR_line_MHz": 0.266}, "B7": {"Vzz_1e21_V_per_m2": 0.54, "asymmetry": 0.93, "Vzz_axis": "at 77° to its shortest bond (to O)", "isotope": "11B", "quadrupole_coupling_size_MHz": 0.528, "highest_NQR_line_MHz": 0.3}, "B8": {"Vzz_1e21_V_per_m2": -0.68, "asymmetry": 0.77, "Vzz_axis": "at 29° to its shortest bond (to O)", "isotope": "11B", "quadrupole_coupling_size_MHz": 0.666, "highest_NQR_line_MHz": 0.364}, "Te": {"Vzz_1e21_V_per_m2": 9.38, "asymmetry": 0.38}, "O1": {"Vzz_1e21_V_per_m2": 12.6, "asymmetry": 0.08, "isotope": "17O", "quadrupole_coupling_size_MHz": 7.82, "highest_NQR_line_MHz": 2.34}, "O2": {"Vzz_1e21_V_per_m2": 8.86, "asymmetry": 0.72, "isotope": "17O", "quadrupole_coupling_size_MHz": 5.48, "highest_NQR_line_MHz": 1.52}, "O3": {"Vzz_1e21_V_per_m2": 12.7, "asymmetry": 0.11, "isotope": "17O", "quadrupole_coupling_size_MHz": 7.87, "highest_NQR_line_MHz": 2.35}, "O4": {"Vzz_1e21_V_per_m2": 7.25, "asymmetry": 0.2, "isotope": "17O", "quadrupole_coupling_size_MHz": 4.48, "highest_NQR_line_MHz": 1.34}, "O5": {"Vzz_1e21_V_per_m2": 8.08, "asymmetry": 0.44, "isotope": "17O", "quadrupole_coupling_size_MHz": 5.0, "highest_NQR_line_MHz": 1.45}, "O6": {"Vzz_1e21_V_per_m2": 8.0, "asymmetry": 0.43, "isotope": "17O", "quadrupole_coupling_size_MHz": 4.96, "highest_NQR_line_MHz": 1.44}, "O7": {"Vzz_1e21_V_per_m2": 9.77, "asymmetry": 0.44, "isotope": "17O", "quadrupole_coupling_size_MHz": 6.05, "highest_NQR_line_MHz": 1.75}, "O8": {"Vzz_1e21_V_per_m2": 8.95, "asymmetry": 0.6, "isotope": "17O", "quadrupole_coupling_size_MHz": 5.54, "highest_NQR_line_MHz": 1.57}, "O9": {"Vzz_1e21_V_per_m2": 9.24, "asymmetry": 0.39, "isotope": "17O", "quadrupole_coupling_size_MHz": 5.72, "highest_NQR_line_MHz": 1.67}, "O10": {"Vzz_1e21_V_per_m2": 8.79, "asymmetry": 0.73, "isotope": "17O", "quadrupole_coupling_size_MHz": 5.44, "highest_NQR_line_MHz": 1.51}, "O11": {"Vzz_1e21_V_per_m2": 10.7, "asymmetry": 0.84, "isotope": "17O", "quadrupole_coupling_size_MHz": 6.62, "highest_NQR_line_MHz": 1.8}, "O12": {"Vzz_1e21_V_per_m2": 9.74, "asymmetry": 0.4, "isotope": "17O", "quadrupole_coupling_size_MHz": 6.03, "highest_NQR_line_MHz": 1.76}, "O13": {"Vzz_1e21_V_per_m2": 10.7, "asymmetry": 0.68, "isotope": "17O", "quadrupole_coupling_size_MHz": 6.64, "highest_NQR_line_MHz": 1.85}, "O14": {"Vzz_1e21_V_per_m2": 9.01, "asymmetry": 0.6, "isotope": "17O", "quadrupole_coupling_size_MHz": 5.58, "highest_NQR_line_MHz": 1.58}, "O15": {"Vzz_1e21_V_per_m2": 7.2, "asymmetry": 0.19, "isotope": "17O", "quadrupole_coupling_size_MHz": 4.46, "highest_NQR_line_MHz": 1.33}, "O16": {"Vzz_1e21_V_per_m2": 8.67, "asymmetry": 0.65, "isotope": "17O", "quadrupole_coupling_size_MHz": 5.37, "highest_NQR_line_MHz": 1.5}, "O17": {"Vzz_1e21_V_per_m2": 10.6, "asymmetry": 0.62, "isotope": "17O", "quadrupole_coupling_size_MHz": 6.56, "highest_NQR_line_MHz": 1.85}, "O18": {"Vzz_1e21_V_per_m2": 10.4, "asymmetry": 0.8, "isotope": "17O", "quadrupole_coupling_size_MHz": 6.41, "highest_NQR_line_MHz": 1.75}, "O19": {"Vzz_1e21_V_per_m2": 8.65, "asymmetry": 0.72, "isotope": "17O", "quadrupole_coupling_size_MHz": 5.35, "highest_NQR_line_MHz": 1.48}}}, "ground_state": {"method": "r²SCAN", "program": "dft", "energy_above_hull_meV_per_atom": 0, "magnetic_order": "none"}, "notes_on_the_results": {"notes": ["By Löwdin's projections, B1's p orbital along the axis of Vzz holds 0.52 electrons, and the two across it 0.63 each on average; B2's p orbital along the axis of Vzz holds 0.52 electrons, and the two across it 0.63 each on average; B8's p orbital along the axis of Vzz holds 0.61 electrons, and the two across it 0.58 each on average. These counts move charge from anions to cations, so they compare only between sites with like neighbours, and to about 0.03 electron. In our tests an imbalance of under 0.2 electron followed the gradient poorly.", "Where the asymmetry is near 1, Vzz's sign and axis say little."]}, "run_times": {"this_property": ["r²SCAN single point with electric field gradients (64 atoms, 64 k-points): 54 s on 16 vCPUs (AMD EPYC).", "r²SCAN single point (64 atoms, 64 k-points): 80 s on 16 vCPUs (AMD EPYC).", "Together these used 36 vCPU-minutes."]}}